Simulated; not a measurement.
{"reaction": "GeH3(SH) → GeH2 + H2S", "what": "Reductive elimination of H–SH from (sulfanyl)germane, in the gas", "ligands": {"SH": "sulfanyl"}, "about": "Each species is calculated as one uncharged molecule in vacuum, in its lowest form found, whatever its form in a real solid, liquid or vapour. Molecules are chosen to fill series, and some have never been made.", "series": ["Reductive elimination of H–SH from MH3(SH), in the gas", "Reductive elimination of H–X from GeH3X, in the gas"], "method": {"program": "The DFT code, in Gaussian basis sets, with all electrons and scalar relativity (X2C).", "structures": "Shapes, conformers and spins were searched with the learned potential OrbMol-v2. The lowest few of each spin were then relaxed in PBE0-D3(BJ), which also gave the harmonic vibrations. That used x2c-TZVPPall on C and H, and the energies' basis on other atoms.", "energies": "Single points on those structures, each with a search for lower electronic states, in x2c-TZVPPall (quadruple zeta from K on) with added diffuse functions, and with no counterpoise correction. Open shells are unrestricted, and so is a singlet where that lowers it. Each species has the spin that is lowest in ωB97M-V, which is the main method. ωB97M(2) is a double hybrid.", "CCSD(T)": "On restricted Hartree–Fock orbitals, in x2c-TZVPPall, plus MP2's change on going to x2c-QZVPPall with added diffuse functions. Hf to Hg instead have cc-pwCVTZ-PP and cc-pwCVQZ-PP, with core potentials. The valence is correlated, with any shells just under it, and the rest is frozen. It isn't extrapolated to a complete basis.", "thermal_terms": "An ideal gas at 1 bar, of rigid rotors with PBE0-D3(BJ)'s unscaled harmonic vibrations. The entropy of modes under about 100 cm⁻¹ is damped by Grimme's formula. Only one conformer counts, so entropies and free energies of floppy molecules are rough. All the methods share these terms, and the spin–orbit shift.", "charges_and_bond_orders": "Intrinsic charges and spin populations come from the DFT code's own form of intrinsic atomic orbitals, and bond orders are Wiberg–Mayer indices in similar orbitals.", "spin_orbit_coupling": "Only degenerate radicals' first-order lowering is counted, from their PBE0 orbitals, or for a free atom from the DFT code's built-in PBE atom."}, "check_against_measurements": "This reaction counts as unchecked, as the check had too few cases like it. On 16 measured enthalpies of reductive elimination (of H2, CH4, SiH4 or a halogen, mostly from groups 13 and 14), ωB97M-V is off by a mean of 11 kJ/mol (3.7%), and passes the marks that were set beforehand.", "check_of_the_search": "Of 139 random reactions that were searched again, with 2.5 times the effort and other random starts, 0 of 263 species and 2 of 32 saddles came out over 4 kJ/mol lower. The largest fall in a barrier was 41 kJ/mol (13%). The reaction enthalpies moved by a mean of 0.1 kJ/mol (0.04%). That leaves out 1 whose repeat hadn't ended.", "products_less_reactants": {"enthalpy_at_298_K_kJ_per_mol": {"ωB97M-V": 178.6, "PBE0-D3(BJ)": 196.5, "r²SCAN-D4": 202.8, "ωB97M(2)": 189.8, "CCSD(T)": 183.8}, "agreement": "The 5 values agree on its sign. They span 24 kJ/mol, or 14% of ωB97M-V's.", "its_parts_kJ_per_mol": {"ωB97M-V electronic energy": 189.5, "spin–orbit shift": 0.0, "PBE0-D3(BJ) zero-point energy": -16.8, "heating to 298 K": 5.9}, "PBE0-D3(BJ)_entropy_at_298_K_J_per_mol_K": 139, "ωB97M-V_Gibbs_energy_at_1_bar_kJ_per_mol": {"298 K": 137, "500 K": 109, "700 K": 82}, "D3(BJ)_dispersion's_part_of_PBE0's_value_kJ_per_mol": 5.2}, "barrier": {"path": "One step, in the reactant's spin, in which a hydrogen moves from the centre to the ligand, which leaves. No other mechanism was searched, and one may be faster.", "search": "It's the lowest found in 16 tries with the learned potential OrbMol-v2, refined in PBE0-D3(BJ). It was followed downhill to both sides in PBE0-D3(BJ) too.", "check_against_measurements": "This reaction counts as unchecked, as the check had too few cases like it. A check on 9 measured activation energies (of β-hydride elimination from alkyls of B, Al and Ga, and of the decay of SiH4, Si2H6 and GeH4) missed its marks, as only 5 gave a saddle in PBE0. With ωB97M-V added for such saddles, 9 of the same cases give one, and ωB97M-V is off by a mean of 10 kJ/mol (6.3%), and most on Si2H6, whose saddle lies under its products. Its changes between like molecules are 83% off, and too few are clear for a verdict.", "from_the_separate_reactants_to_the_saddle_without_tunnelling": {"enthalpy_at_298_K_kJ_per_mol": {"ωB97M-V": 208.8, "PBE0-D3(BJ)": 192.6, "r²SCAN-D4": 183.8, "ωB97M(2)": 214.9, "CCSD(T)": 203.1}, "agreement": "The 5 values agree on its sign. They span 31 kJ/mol, or 15% of ωB97M-V's.", "its_parts_kJ_per_mol": {"ωB97M-V electronic energy": 218.2, "spin–orbit shift": 0.0, "PBE0-D3(BJ) zero-point energy": -9.4, "heating to 298 K": -0.1}, "PBE0-D3(BJ)_entropy_at_298_K_J_per_mol_K": 6, "ωB97M-V_Gibbs_energy_at_1_bar_kJ_per_mol": {"298 K": 207, "500 K": 206, "700 K": 205}, "D3(BJ)_dispersion's_part_of_PBE0's_value_kJ_per_mol": -0.2}, "saddle_in_PBE0-D3(BJ)": {"imaginary_wavenumber_cm⁻¹": 962, "breaking": [{"bond": "Ge–H", "length_Å": 1.641, "order": 0.63}, {"bond": "Ge–S", "length_Å": 2.532, "order": 0.84}], "forming": [{"bond": "S–H", "length_Å": 1.709, "order": 0.34}], "moving_hydrogen's_intrinsic_charge_e": 0.09, "centre's_intrinsic_charge_e": 0.18, "atoms_Å": "Ge 0.000 0.000 0.000; H 1.277 -0.637 -0.587; H 0.045 1.340 0.947; H -0.804 -1.149 0.643; S 0.975 0.700 2.230; H 2.001 1.349 1.658"}}, "rates": {"method": "Transition-state theory for this one path, with no tunnelling or recrossing. It's capped where the step or its reverse would outrun the collisions of hard spheres 5 Å across. It's the forward rate alone, in the high-pressure limit, so a small molecule at a reactor's pressure can be far slower, and a surface far faster. The rates aren't checked against measurements, and an error of 10 kJ/mol changes one 8-fold at 300 °C. The methods share their entropies, whose error can be tenfold too, and isn't in the spread.", "200 °C": {"log10_of_the_rate_per_s": {"ωB97M-V": -9.7, "PBE0-D3(BJ)": -7.9, "r²SCAN-D4": -7.0, "ωB97M(2)": -10.4, "CCSD(T)": -9.1}, "spread_across_methods_in_powers_of_ten": 3.4, "in_ωB97M-V": {"set_by": "the saddle", "ΔH_kJ_per_mol": 208, "log10_of_the_prefactor_of_exp(−ΔH/RT)_per_s": 13.3}}, "300 °C": {"log10_of_the_rate_per_s": {"ωB97M-V": -5.6, "PBE0-D3(BJ)": -4.2, "r²SCAN-D4": -3.3, "ωB97M(2)": -6.2, "CCSD(T)": -5.1}, "spread_across_methods_in_powers_of_ten": 2.8, "in_ωB97M-V": {"set_by": "the saddle", "ΔH_kJ_per_mol": 208, "log10_of_the_prefactor_of_exp(−ΔH/RT)_per_s": 13.3}}, "400 °C": {"log10_of_the_rate_per_s": {"ωB97M-V": -2.7, "PBE0-D3(BJ)": -1.5, "r²SCAN-D4": -0.8, "ωB97M(2)": -3.2, "CCSD(T)": -2.3}, "spread_across_methods_in_powers_of_ten": 2.4, "in_ωB97M-V": {"set_by": "the saddle", "ΔH_kJ_per_mol": 207, "log10_of_the_prefactor_of_exp(−ΔH/RT)_per_s": 13.4}}}, "species": [{"species": "GeH3(SH)", "name": "(sulfanyl)germane", "formula": "H4GeS", "spin": "singlet", "starts_relaxed": {"by the learned potential": 24, "by DFT, until clearly higher": 3}, "in_PBE0-D3(BJ)": {"bonds_to_the_centre": [{"ligand": "H", "count": 3, "distances_Å": {"Ge–H": 1.527}, "bond_order": 0.94, "relaxed_force_constant_N_per_m": 269, "ligand's_intrinsic_charge_e": -0.09}, {"ligand": "SH", "count": 1, "distances_Å": {"Ge–S": 2.222}, "bond_order": 0.98, "relaxed_force_constant_N_per_m": 217, "ligand's_intrinsic_charge_e": -0.21}], "angles_degrees": {"H–Ge–H": [110, 111], "H–Ge–S": [105, 110]}, "centre's_charge_e": {"intrinsic": 0.46, "Bader": 1.42}, "dipole_moment_D": 1.32, "highest_filled_level_eV": -7.31, "orbital_gap_eV": 6.79, "zero_point_energy_kJ_per_mol": 85.1, "entropy_at_298_K_J_per_mol_K": 287, "strongest_harmonic_infrared_bands_[cm⁻¹,km/mol]": [[837, 178], [875, 35], [890, 34], [2153, 189], [2178, 89]], "atoms_Å": "Ge 0.000 0.000 0.000; H 0.923 -0.337 -1.169; H -1.101 0.956 -0.441; H -0.596 -1.279 0.583; S 1.118 1.111 1.566; H 1.994 0.120 1.794"}}, {"species": "GeH2", "name": "germylene", "formula": "H2Ge", "spin": "singlet", "spins_tried": ["singlet", "triplet"], "starts_relaxed": {"by the learned potential": 18, "by DFT, until clearly higher": 6}, "in_PBE0-D3(BJ)": {"bonds_to_the_centre": [{"ligand": "H", "count": 2, "distances_Å": {"Ge–H": 1.589}, "bond_order": 0.99, "relaxed_force_constant_N_per_m": 214, "ligand's_intrinsic_charge_e": -0.1}], "angles_degrees": {"H–Ge–H": [91]}, "centre's_charge_e": {"intrinsic": 0.2, "Bader": 0.81}, "dipole_moment_D": 0.24, "highest_filled_level_eV": -6.96, "orbital_gap_eV": 3.93, "zero_point_energy_kJ_per_mol": 28.4, "entropy_at_298_K_J_per_mol_K": 220, "strongest_harmonic_infrared_bands_[cm⁻¹,km/mol]": [[932, 56], [1906, 318], [1917, 357]], "atoms_Å": "Ge 0.000 0.000 0.000; H 1.074 0.072 -1.170; H 0.936 -0.985 0.825"}}, {"species": "H2S", "name": "hydrogen sulfide", "formula": "H2S", "smiles": "S", "spin": "singlet"}], "run_times": ["search over shapes, conformers and spins, with the learned potential OrbMol-v2, 3 runs (3 to 6 atoms): 16 to 28 s each on 4 vCPUs (AMD EPYC).", "PBE0-D3(BJ) relaxations and vibrations, in the DFT code, 3 runs (3 to 6 atoms): 8 to 115 s each on 4 vCPUs (AMD EPYC).", "single points in four functionals, with PBE0's charges and bond orders, in the DFT code, 4 runs (3 to 6 atoms): 10 to 38 s each on 4 vCPUs (AMD EPYC).", "CCSD(T) in a triple-zeta basis, and MP2 in a quadruple-zeta one, in the DFT code, 2 runs (6 atoms): 13 to 15 s each on 8 vCPUs (AMD EPYC).", "CCSD(T) in a triple-zeta basis, and MP2 in a quadruple-zeta one, in the DFT code, 2 runs (3 atoms): 5 to 7 s each on 4 vCPUs (AMD EPYC).", "search for the saddle point, with the learned potential OrbMol-v2 (6 atoms): 54 s on 4 vCPUs (AMD EPYC).", "PBE0-D3(BJ) saddle search and vibrations, in the DFT code (6 atoms): 99 s on 4 vCPUs (AMD EPYC)."]}